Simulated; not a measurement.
{"formula": "CdSiP2", "space_group": "I-42d", "property": "relaxed structure and ground state", "method": {"name": "HSEsol", "program": "dft", "in_general": "The crystal is relaxed with density functional theory in a plane-wave PAW code, using HSEsol, a hybrid of PBEsol with a quarter of exact exchange at short range, with spin. DFT starts from a learned potential's guess (PET-MAD or PET-OMat) where that lies near the starting structure, and from the starting structure too where the guess goes far. A few collinear magnetic orders are tried wherever a moment survives, and the relaxation keeps the starting symmetry unless such an order lowers it. All this is at 0 K, for perfectly ordered crystals, without zero-point energy, spin–orbit coupling, a Hubbard U or long-range dispersion forces. Here r²SCAN relaxes each crystal first and searches its magnetic orders. HSEsol then relaxes it again on a coarser k-mesh, and its energy is corrected to the usual mesh by the change that r²SCAN shows between the two. In HSE06, where we tested it, that leaves an error of about 2 meV per atom in an insulator, and up to 20 in a metal. Where both functionals give a crystal no moments and a gap of over 0.15 eV, and r²SCAN shows that the coarser mesh displaces its structure, that is corrected in the same way.", "caveats": ["HSEsol keeps HSE06's screening length, which HSE06's authors chose partly by its agreement with 13 solids' measured band gaps, and this crystal may have been among them."]}, "values": {"volume_Å3_per_atom": 20.75, "density_g_per_cm3": 4.05, "formation_energy_eV_per_atom": -0.267, "band_gap_eV": 1.9, "least_direct_gap_eV": 1.9, "magnetic_order": "none"}, "structure": {"cell": {"a": 5.638, "c": 10.447}, "sites": [["Cd", "4a", 0, 0, 0], ["Si", "4b", 0, 0, 0.5], ["P", "8d", 0.2944, 0.25, 0.125]], "relaxed_in": "HSEsol", "starting_structure": "a calculated one from the Open Quantum Materials Database", "before_relaxation": {"space_group": "I-42d", "cell": {"a": 5.714, "c": 10.494}, "sites": [["Cd", "4a", 0, 0, 0], ["Si", "4b", 0, 0, 0.5], ["P", "8d", 0.296, 0.25, 0.125]]}}, "notes_on_the_results": {"notes": ["Relaxed CdSiP₂: space group I-42d, 8 atoms in the primitive cell, 20.75 Å³ per atom, 4.05 g/cm³", "Neighbours: Cd has 4 P at 2.54 Å [CdP₄ tetrahedron, angles 105 to 118°]. Si has 4 P at 2.24 Å [SiP₄ tetrahedron]. P has 2 Si at 2.24 Å (118° apart) and 2 Cd at 2.54 Å. The shortest Cd–Cd distance is 3.84 Å, Cd–Si 3.84 Å and Si–Si 3.84 Å.", "Formation energy: −0.267 eV per atom, from hcp Cd (space group P6_3/mmc), Si (space group Fd-3m) and black P (space group Cmce; measured enthalpies start from red P or else from white P, which lies higher).", "Magnetism: no moments.", "r²SCAN had relaxed the crystal to 21.24 Å³ per atom.", "Band gap (HSEsol): 1.90 eV, direct, at Γ. On this structure r²SCAN's gap is 1.58 eV, and direct."]}, "run_times": {"this_calculation": ["r²SCAN single point, 4 runs (8 atoms): from 4 s (32 k-points) to 17 s (75 k-points, spin-polarised) on 4 vCPUs (Intel Xeon), summing to 36 s.", "r²SCAN relaxation (8 atoms, 75 k-points, 3 steps): 11 s on 4 vCPUs (Intel Xeon).", "HSEsol relaxation (8 atoms, 32 k-points, 4 steps): 41 s on 16 vCPUs (AMD EPYC).", "r²SCAN single point with band energies, 2 runs (8 atoms, 75 k-points): 7 s (bands at 3 k-points) and 17 s (bands at 61 k-points) on 4 vCPUs (Intel Xeon).", "HSEsol single point with band energies (8 atoms, 75 k-points, bands at 4 k-points): 46 s on 16 vCPUs (Intel Xeon).", "Together these used 28 vCPU-minutes."]}}